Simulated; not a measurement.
{"formula": "CePtBi", "space_group": "F-43m", "property": "band gap", "method": {"name": "HSE06, without phonons or spin–orbit coupling", "program": "dft", "known_error": "We have no test on such magnets, and in our tests on 44 magnetic insulators of 3d metals HSE06 missed the measured gap by 0.7 eV on average."}, "notes": ["Whether the gap is direct is judged in the zone of the magnetic cell, which is twice as large as the crystal's primitive cell and folds its bands.", "Spin–orbit coupling, which is left out, may narrow or close this gap.", "In our tests on 266 insulators with bismuth, it took 0.45 eV off the gap in the median, and up to 1.7.", "HSE06 with spin–orbit coupling isn't set up here for magnets.", "The remaining notes are on the crystal's structure and ground state.", "r²SCAN leaves the 4f electron of trivalent Ce at the Fermi level, which can make an insulator a metal. A partly filled 4f shell has several states in r²SCAN, and a calculation can end in one that is up to 0.1 eV per atom above the lowest.", "The ground state's two gaps alone don't show whether spin–orbit coupling has inverted the bands.", "r²SCAN+rVV10 can choose the wrong magnetic order, or give one to a crystal that really has none."], "structure": {"cell": {"a": 6.831}, "sites": [["Ce", "4a", 0, 0, 0], ["Pt", "4c", 0.25, 0.25, 0.25], ["Bi", "4b", 0.5, 0.5, 0.5]], "relaxed_in": "r²SCAN+rVV10", "starting_structure": "a calculated one from the Materials Project"}, "values": {"band_gap_eV": 0.05, "gap_type": "direct", "least_direct_gap_eV": 0.05, "band_gap_with_spin_orbit_eV": null}, "ground_state": {"method": "r²SCAN+rVV10", "program": "dft", "energy_above_hull_meV_per_atom": 0, "band_gap_eV": 0.14, "band_gap_with_spin_orbit_eV": 0.14, "magnetic_order": "antiferromagnetic"}, "run_times": {"this_property": ["HSE06 single point with band energies, 6 runs (6 atoms, 75 k-points, spin-polarised): from 1.9 min (bands at 5 k-points) to 7.7 min (bands at 10 k-points) on 16 vCPUs (AMD EPYC), summing to 19 min.", "PBEsol+U single point, 2 runs (6 atoms, 3×3×3 k-mesh, spin-polarised): 8 to 10 s each on 4 vCPUs (AMD EPYC).", "PBEsol+U search for the lowest filling of the orbitals (6 atoms, 3×3×3 k-mesh, spin-polarised, light settings): 25 s on 4 vCPUs (AMD EPYC).", "Together these used 5.2 vCPU-hours."]}}